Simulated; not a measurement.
{"formula": "La3Rh3Sn", "space_group": "Cmcm", "property": "optical response and colour of a metal", "method": {"name": "r²SCAN", "program": "dft", "known_error": "In our tests on 21 metals, its reflectance near 633 nm missed the measured one by 4 percentage points in the median, but by 19 to 28 in copper, TiN and AuAl₂, and in an earlier test by 38 in VN."}, "notes": ["The spectrum is that of independent particles, without local fields or spin–orbit coupling. The free electrons' damping isn't calculated, but taken as 0.1 eV. The transitions between bands are smeared by 0.1 eV, and their lifetimes, which would smooth peaks and dips, are left out.", "A reflectance is a flat surface's at normal incidence, and the colour is that of its mirror reflection in daylight. They and ε are means over polarisations. The film is free-standing and has that mean ε, and the sunlight is AM1.5G. The sphere is far smaller than the wavelength, and a value for a range is a mean over photon energy.", "r²SCAN misplaces the f levels of La, so the transitions from or to them are unreliable.", "The lowest plasmon is taken as the first energy at which ε₁ rises through zero with an ε₂ under 2, or under 5 if that zero is sharp. The strongest peak of energy loss can lie far higher. Over 8 eV ε₁ often grazes zero, so the plasmon can be many eV wide, and another zero could have counted. Its energy hasn't been tested against measurement."], "values": {"unscreened_plasma_energy_of_free_electrons_eV": 2.96, "least_unscreened_plasma_energy_over_polarisations_eV": 2.26, "polarisation_of_plasmon_and_onset": "along a", "lowest_plasmon_eV": 11.63, "interband_onset_eV": null, "reflectance_percent": {"450 nm": 49, "550 nm": 49, "633 nm": 50, "650 nm": 50}, "permittivity_at_633_nm": {"ε1": 2.8, "ε2": 19}, "interband_ε2": {"0.5 eV": 68, "0.75 eV": 36, "1 eV": 26, "1.25 eV": 24, "1.5 eV": 21, "2 eV": 18, "3 eV": 16, "5 eV": 8.5}, "colour_CIELAB": {"L*": 75, "a*": 1, "b*": 0, "C*": 1}, "sunlight_absorbed_by_an_opaque_piece_percent": 45, "daylight_through_a_10_nm_film_percent": 25, "width_of_hyperbolic_range_eV": 0.0, "absorption_of_a_small_sphere_in_water_um2_per_um3": {"400 to 700 nm": 14, "700 to 1350 nm": 6.1}, "mean_interband_ε2_from_800_to_2500_nm": 32}, "structure": {"cell": {"a": 4.567, "b": 10.435, "c": 13.839}, "sites": [["La", "4c", 0, 0.0127, 0.25], ["La", "8f", 0, 0.2973, 0.1032], ["Rh", "4c", 0, 0.7468, 0.25], ["Rh", "8f", 0, 0.4132, 0.5899], ["Sn", "4a", 0, 0, 0]], "relaxed_in": "r²SCAN", "starting_structure": "a calculated one from the Alexandria database"}, "ground_state": {"method": "r²SCAN", "program": "dft", "energy_above_hull_meV_per_atom": 69, "magnetic_order": "none"}, "notes_on_the_results": {"notes": ["The free electrons' plasma energy is 2.96 eV (3.7 along a, 2.8 along b and 2.3 along c). The plasmon is given for light polarised along a, where the crystal conducts best. That polarisation's ε₁ first rises through zero at 1.71 eV, but with an ε₂ of 17 that is too damped to count as a plasmon. The lowest zero that is sharp, or has little loss, is the plasmon at 11.63 eV.", "For light polarised along a, the ε₂ of the transitions between bands is already over 1 at 0.3 eV, the lowest energy that is looked at, so no onset is given. A clear window, in which it stays under 1 just above the plasmon, is looked for only where the plasmon lies under 5 eV.", "At 633 nm, depending on the polarisation, it reflects 49% along a, 51% along b and 51% along c, a contrast of 3 points by the unrounded values.", "The absorption of a small sphere of it in water has no strong, clear peak between 0.5 and 5 eV, but rises to 62 μm² per μm³ by 5 eV. The sphere's plasmon needs ε₁ near −3.5 and a small ε₂.", "From 2.61 eV to 3.35 eV, ε₁ is negative for one polarisation and positive for another, and that is the widest of several such stretches. But to count as hyperbolic it has to be larger in size than ε₂ in both, and no such range is 0.05 eV wide. Within that stretch it comes nearest at 3.13 eV, where ε is 1.1 + 15i along a, 4.3 + 19i along b and −3.2 + 14i along c."]}, "run_times": {"this_property": ["r²SCAN single point with independent-particle optics (14 atoms, 240 k-points, 120-point k-mesh for the optics, 295 bands, k·p interpolation between the k-points): 71 s on 16 vCPUs (AMD EPYC)."]}}